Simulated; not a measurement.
{"reaction": "AsH3 + H2O → AsH2(OH) + H2", "what": "Exchange of H in arsine with H2O, in the gas", "ligands": {"OH": "hydroxo"}, "about": "Each species is calculated as one uncharged molecule in vacuum, in its lowest form found, whatever its form in a real solid, liquid or vapour. Molecules are chosen to fill series, and some have never been made.", "series": ["Exchange of H in MH3 with H2O, in the gas", "Exchange of X in AsX3 with H2O, in the gas", "Exchange of H in AsH3 with a co-reactant, in the gas"], "method": {"program": "The DFT code, in Gaussian basis sets, with all electrons and scalar relativity (X2C).", "structures": "Shapes, conformers and spins were searched with the learned potential OrbMol-v2. The lowest few of each spin were then relaxed in PBE0-D3(BJ), which also gave the harmonic vibrations. That used x2c-TZVPPall on C and H, and the energies' basis on other atoms.", "energies": "Single points on those structures, each with a search for lower electronic states, in x2c-TZVPPall (quadruple zeta from K on) with added diffuse functions, and with no counterpoise correction. Open shells are unrestricted, and so is a singlet where that lowers it. Each species has the spin that is lowest in ωB97M-V, which is the main method. ωB97M(2) is a double hybrid.", "CCSD(T)": "On restricted Hartree–Fock orbitals, in x2c-TZVPPall, plus MP2's change on going to x2c-QZVPPall with added diffuse functions. Hf to Hg instead have cc-pwCVTZ-PP and cc-pwCVQZ-PP, with core potentials. The valence is correlated, with any shells just under it, and the rest is frozen. It isn't extrapolated to a complete basis.", "thermal_terms": "An ideal gas at 1 bar, of rigid rotors with PBE0-D3(BJ)'s unscaled harmonic vibrations. The entropy of modes under about 100 cm⁻¹ is damped by Grimme's formula. Only one conformer counts, so entropies and free energies of floppy molecules are rough. All the methods share these terms, and the spin–orbit shift.", "charges_and_bond_orders": "Intrinsic charges and spin populations come from the DFT code's own form of intrinsic atomic orbitals, and bond orders are Wiberg–Mayer indices in similar orbitals.", "spin_orbit_coupling": "Only degenerate radicals' first-order lowering is counted, from their PBE0 orbitals, or for a free atom from the DFT code's built-in PBE atom."}, "check_against_measurements": "This reaction counts as unchecked, as the check had too few cases like it. On 30 measured exchange enthalpies (nearly all the mean, per ligand, of replacing all of a centre's halides, methyls or hydrides with HF or water), ωB97M-V is off by a mean of 5 kJ/mol (11%), and passes the marks that were set beforehand.", "check_of_the_search": "Of 139 random reactions that were searched again, with 2.5 times the effort and other random starts, 0 of 263 species and 2 of 32 saddles came out over 4 kJ/mol lower. The largest fall in a barrier was 41 kJ/mol (13%). The reaction enthalpies moved by a mean of 0.1 kJ/mol (0.04%). That leaves out 1 whose repeat hadn't ended.", "products_less_reactants": {"enthalpy_at_298_K_kJ_per_mol": {"ωB97M-V": 46.6, "PBE0-D3(BJ)": 52.1, "r²SCAN-D4": 44.7, "ωB97M(2)": 46.2, "CCSD(T)": 51.1}, "agreement": "The 5 values agree on its sign. They span 7 kJ/mol, or 16% of ωB97M-V's.", "its_parts_kJ_per_mol": {"ωB97M-V electronic energy": 57.3, "spin–orbit shift": 0.0, "PBE0-D3(BJ) zero-point energy": -11.2, "heating to 298 K": 0.4}, "PBE0-D3(BJ)_entropy_at_298_K_J_per_mol_K": -18, "ωB97M-V_Gibbs_energy_at_1_bar_kJ_per_mol": {"298 K": 52, "500 K": 55, "700 K": 57}, "D3(BJ)_dispersion's_part_of_PBE0's_value_kJ_per_mol": -1.4}, "barrier": {"path": "One step, in the reactant's spin, in which one molecule of the co-reactant binds to the centre, and passes a hydrogen to the leaving ligand's donor atom. No other mechanism was searched, and one may be faster. Any complex of the two reactants isn't calculated here. Where a Lewis acid meets a base such as NH3 or H2O, the barrier from their complex can be higher by 100 kJ/mol or more.", "search": "It's the lowest found in 16 tries with the learned potential OrbMol-v2, refined in PBE0-D3(BJ). It was followed downhill to both sides in PBE0-D3(BJ) too.", "check_against_measurements": "This kind of step is unchecked, as the check had no such case. A check on 9 measured activation energies (of β-hydride elimination from alkyls of B, Al and Ga, and of the decay of SiH4, Si2H6 and GeH4) missed its marks, as only 5 gave a saddle in PBE0. With ωB97M-V added for such saddles, 9 of the same cases give one, and ωB97M-V is off by a mean of 10 kJ/mol (6.3%), and most on Si2H6, whose saddle lies under its products. Its changes between like molecules are 83% off, and too few are clear for a verdict.", "from_the_separate_reactants_to_the_saddle_without_tunnelling": {"enthalpy_at_298_K_kJ_per_mol": {"ωB97M-V": 244.7, "PBE0-D3(BJ)": 232.7, "r²SCAN-D4": 227.1, "ωB97M(2)": 252.2, "CCSD(T)": 259.1}, "agreement": "The 5 values agree on its sign. They span 32 kJ/mol, or 13% of ωB97M-V's.", "its_parts_kJ_per_mol": {"ωB97M-V electronic energy": 255.8, "spin–orbit shift": 0.0, "PBE0-D3(BJ) zero-point energy": -4.0, "heating to 298 K": -7.2}, "PBE0-D3(BJ)_entropy_at_298_K_J_per_mol_K": -133, "ωB97M-V_Gibbs_energy_at_1_bar_kJ_per_mol": {"298 K": 284, "500 K": 311, "700 K": 338}, "D3(BJ)_dispersion's_part_of_PBE0's_value_kJ_per_mol": -4.9}, "saddle_in_PBE0-D3(BJ)": {"imaginary_wavenumber_cm⁻¹": 1307, "breaking": [{"bond": "O–H", "length_Å": 1.123, "order": 0.48}, {"bond": "As–H", "length_Å": 1.979, "order": 0.4}], "forming": [{"bond": "H–H", "length_Å": 1.134, "order": 0.33}, {"bond": "As–O", "length_Å": 2.049, "order": 0.48}], "moving_hydrogen's_intrinsic_charge_e": 0.29, "centre's_intrinsic_charge_e": 0.41, "atoms_Å": "As 0.000 0.000 0.000; H -1.769 -0.176 -0.870; H 0.172 1.071 -1.065; H 1.469 -0.488 -0.225; O -0.297 -1.669 -1.151; H -1.255 -1.097 -1.284; H 0.252 -1.667 -1.945"}}, "rates": {"method": "Transition-state theory for this one path, with no tunnelling or recrossing, for a free precursor molecule in 100 Pa of the co-reactant. It's capped where the step or its reverse would outrun the collisions of hard spheres 5 Å across. Where the two bind by over about 90 kJ/mol, most of the precursor can be held as their complex, and reacts more slowly than this. It's the forward rate alone, in the high-pressure limit, so a small molecule at a reactor's pressure can be far slower, and a surface far faster. The rates aren't checked against measurements, and an error of 10 kJ/mol changes one 8-fold at 300 °C. The methods share their entropies, whose error can be tenfold too, and isn't in the spread.", "200 °C": {"log10_of_the_rate_per_s": {"ωB97M-V": -24.0, "PBE0-D3(BJ)": -22.6, "r²SCAN-D4": -22.0, "ωB97M(2)": -24.8, "CCSD(T)": -25.6}, "spread_across_methods_in_powers_of_ten": 3.5, "in_ωB97M-V": {"set_by": "the saddle", "ΔH_kJ_per_mol": 244, "log10_of_the_prefactor_of_exp(−ΔH/RT)_per_s": 3.0}}, "300 °C": {"log10_of_the_rate_per_s": {"ωB97M-V": -19.2, "PBE0-D3(BJ)": -18.1, "r²SCAN-D4": -17.6, "ωB97M(2)": -19.9, "CCSD(T)": -20.5}, "spread_across_methods_in_powers_of_ten": 2.9, "in_ωB97M-V": {"set_by": "the saddle", "ΔH_kJ_per_mol": 245, "log10_of_the_prefactor_of_exp(−ΔH/RT)_per_s": 3.1}}, "400 °C": {"log10_of_the_rate_per_s": {"ωB97M-V": -15.8, "PBE0-D3(BJ)": -14.9, "r²SCAN-D4": -14.4, "ωB97M(2)": -16.4, "CCSD(T)": -16.9}, "spread_across_methods_in_powers_of_ten": 2.5, "in_ωB97M-V": {"set_by": "the saddle", "ΔH_kJ_per_mol": 246, "log10_of_the_prefactor_of_exp(−ΔH/RT)_per_s": 3.3}}}, "species": [{"species": "AsH3", "name": "arsine", "formula": "H3As", "spin": "singlet", "starts_relaxed": {"by the learned potential": 16, "by DFT, until clearly higher": 3}, "in_PBE0-D3(BJ)": {"bonds_to_the_centre": [{"ligand": "H", "count": 3, "distances_Å": {"As–H": 1.518}, "bond_order": 1.0, "relaxed_force_constant_N_per_m": 284, "ligand's_intrinsic_charge_e": -0.01}], "angles_degrees": {"H–As–H": [92]}, "centre's_charge_e": {"intrinsic": 0.03, "Bader": 0.8}, "dipole_moment_D": 0.23, "highest_filled_level_eV": -7.91, "orbital_gap_eV": 7.56, "zero_point_energy_kJ_per_mol": 57.3, "entropy_at_298_K_J_per_mol_K": 223, "strongest_harmonic_infrared_bands_[cm⁻¹,km/mol]": [[924, 24], [1016, 21], [2198, 75], [2213, 201]], "atoms_Å": "As 0.000 0.000 0.000; H -1.062 0.108 -1.080; H -0.704 1.030 0.864; H 0.853 1.067 -0.663"}}, {"species": "H2O", "name": "water", "formula": "H2O", "smiles": "O", "spin": "singlet"}, {"species": "AsH2(OH)", "name": "hydroxyarsine", "formula": "H3AsO", "spin": "singlet", "starts_relaxed": {"by the learned potential": 24, "by DFT, until clearly higher": 4}, "in_PBE0-D3(BJ)": {"bonds_to_the_centre": [{"ligand": "H", "count": 2, "distances_Å": {"As–H": 1.532}, "bond_order": 0.96, "relaxed_force_constant_N_per_m": 265, "ligand's_intrinsic_charge_e": -0.05}, {"ligand": "OH", "count": 1, "distances_Å": {"As–O": 1.796}, "bond_order": 0.85, "relaxed_force_constant_N_per_m": 347, "ligand's_intrinsic_charge_e": -0.41}], "angles_degrees": {"H–As–H": [90], "H–As–O": [99]}, "centre's_charge_e": {"intrinsic": 0.51, "Bader": 1.19}, "dipole_moment_D": 1.63, "highest_filled_level_eV": -7.93, "orbital_gap_eV": 7.05, "zero_point_energy_kJ_per_mol": 76.5, "entropy_at_298_K_J_per_mol_K": 263, "strongest_harmonic_infrared_bands_[cm⁻¹,km/mol]": [[318, 90], [661, 109], [2129, 145], [2137, 164], [3897, 69]], "atoms_Å": "As 0.000 0.000 0.000; H 1.164 -0.308 0.947; H 0.456 1.458 -0.107; O 0.722 -0.620 -1.522; H 1.626 -0.321 -1.636"}}, {"species": "H2", "name": "hydrogen", "formula": "H2", "smiles": "[H][H]", "spin": "singlet"}], "run_times": ["search over shapes, conformers and spins, with the learned potential OrbMol-v2, 4 runs (2 to 5 atoms): 10 to 20 s each on 4 vCPUs (AMD EPYC).", "PBE0-D3(BJ) relaxations and vibrations, in the DFT code, 4 runs (2 to 5 atoms): 3 to 62 s each on 4 vCPUs (AMD EPYC).", "single points in four functionals, with PBE0's charges and bond orders, in the DFT code, 5 runs (2 to 7 atoms): 10 to 36 s each on 4 vCPUs (AMD EPYC).", "CCSD(T) in a triple-zeta basis, and MP2 in a quadruple-zeta one, in the DFT code, 4 runs (2 to 5 atoms): 3 to 6 s each on 4 vCPUs (AMD EPYC).", "search for the saddle point, with the learned potential OrbMol-v2 (7 atoms): 82 s on 4 vCPUs (AMD EPYC).", "PBE0-D3(BJ) saddle search and vibrations, in the DFT code (7 atoms): 68 s on 4 vCPUs (AMD EPYC).", "CCSD(T) in a triple-zeta basis, and MP2 in a quadruple-zeta one, in the DFT code (7 atoms): 7 s on 8 vCPUs (AMD EPYC)."]}